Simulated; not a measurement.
{"material": "bilayer YTe₂Se", "family": "van der Waals bilayers", "design": {"layer": "YTe2Se"}, "joint": "bilayer YTe₂Se", "method": "Two layers in vacuum, at 0 K, with their atoms and lattice relaxed in r²SCAN+rVV10 (PAW, 500 eV, and 700 eV for the lattice). They are also pressed up to 1.2 Å closer and relaxed again, and the lower minimum is kept. Stiffnesses are those between the layers' centres of mass, with each plane of atoms free to move as a whole, and that for shear is the mean of two directions. The parted layers keep the joint's lattice. Where a crystal has two unlike gaps that alternate, only one is calculated. Band gaps are found on a k-mesh, where any spin–orbit shift is r²SCAN's, and any shift to HSE06 is interpolated from a mesh that may be coarser. Energies and forces have no spin–orbit coupling or dipole correction. No other stacking, magnetic order or charge-density wave is sought.", "check_against_measurements": {"summary": "Against the shear modes of few-layer graphene, hBN and 18 stacks of chalcogenides, measured by Raman scattering or pump and probe, the mean shear stiffness was 38% off in a change between two of them, and it met the check's bar only without Bi₂Te₃ (Zhao et al., 2014), which had been set aside beforehand. It was too low in every case, and by 26 to 62% in the tellurides, among them MnBi₂Te₄ (Bartram et al., 2022), the only magnet or ternary, and one crystal's softer direction was threefold off (Froehlicher et al., 2017). Against breathing modes the normal stiffness was too low in 17 of 20 crystals, and most of its error is from Bi₂Te₃ and MnBi₂Te₄, whose measurements others contradict. The gap was 0.15 Å wider on average than 26 bulk crystals' (Crystallography Open Database), or 0.08 Å without the four whose outermost atoms are pnictogens. The work of separation missed its bar, and at 0.19 J/m² off in a change did no better than predicting none.", "properties": {"shear stiffness": {"bar": "met", "least_change_taken_as_resolved": "40%"}, "normal stiffness": {"bar": "missed, with an error in a change of 76% on all 20 crystals, against a bar of 28%, and 104% for predicting no change", "least_change_taken_as_resolved": "80%"}, "gap between the layers": {"bar": "missed, with an error in a change of 0.33 Å, against a bar of 0.15, and 0.64 for predicting no change", "least_change_taken_as_resolved": "0.35 Å"}}, "failed": {"work of separation": "an error in a change of 0.19 J/m², against a bar of 0.10 and 0.19 for predicting no change"}}, "start": "The layers began as they lie in a library's structure of the crystal, which a learned potential had relaxed. The library doesn't list that structure as measured. Their gap began at 4.15 Å. Once relaxed, they were pressed 1.2 Å closer and relaxed again, which led to the same energy, within 0.002 J/m².", "spins": "The calculation has no spin polarisation.", "k_mesh": [13, 13], "values": {"normal_stiffness_GPa_per_nm": 58.8, "breathing_mode_per_cm": 20.3, "breathing_mode_share_of_rigid_motion": 0.98, "shear_stiffness_GPa_per_nm": 15.4, "shear_modes_per_cm": [10.3, 10.3], "gap_between_outermost_nuclei_angstrom": 3.727, "nearest_atoms": "Te–Te", "nearest_distance_angstrom": 4.29, "work_of_separation_J_per_m2": 0.39, "rigid_pull_angstrom_and_J_per_m2": [[-0.359, 0.0686], [-0.179, 0.0141], [0.001, 0.0], [0.181, 0.0099], [0.361, 0.0332], [0.541, 0.0631], [0.721, 0.0951], [0.901, 0.1267], [1.081, 0.1563]], "one_layer_as_it_lies_in_the_joint": {"method": "r²SCAN+rVV10 without spin–orbit coupling", "band_gap_eV": 0}, "bilayer": {"method": "r²SCAN+rVV10 without spin–orbit coupling", "band_gap_eV": 0}}, "structure_before_relaxing": {"lattice_angstrom": [[4.2773, 0.0, 0.0], [0.0, 4.2794, 0.0], [0.0, 0.0, 37.8]], "symbols": ["Y", "Te", "Se", "Y", "Te", "Se", "Te", "Te", "Y", "Te", "Se", "Y", "Te", "Se", "Te", "Te"], "positions_angstrom": [[1.069, 2.14, 14.267], [3.208, 2.14, 16.823], [1.069, 2.14, 11.389], [3.208, 0.0, 10.706], [1.069, 0.0, 16.821], [3.208, 0.0, 13.584], [1.069, 0.0, 8.15], [3.208, 2.14, 8.152], [1.069, 0.0, 27.094], [3.208, 0.0, 29.65], [1.069, 0.0, 24.216], [3.208, 2.14, 23.533], [1.069, 2.14, 29.648], [3.208, 2.14, 26.411], [1.069, 2.14, 20.977], [3.208, 0.0, 20.979]], "layer": [0, 0, 0, 0, 0, 0, 0, 0, 1, 1, 1, 1, 1, 1, 1, 1]}, "structure": {"lattice_angstrom": [[4.233, 0.0, 0.0], [0.0, 4.2312, 0.0], [0.0, 0.0, 37.8]], "symbols": ["Y", "Te", "Se", "Y", "Te", "Se", "Te", "Te", "Y", "Te", "Se", "Y", "Te", "Se", "Te", "Te"], "positions_angstrom": [[1.058, 2.116, 14.458], [3.175, 2.116, 17.036], [1.058, 2.116, 11.587], [3.175, 0.0, 10.914], [1.058, 0.0, 17.036], [3.175, 0.0, 13.785], [1.058, 0.0, 8.342], [3.175, 2.116, 8.342], [1.058, 0.0, 26.885], [3.175, 0.0, 29.457], [1.058, 0.0, 24.014], [3.175, 2.116, 23.341], [1.058, 2.116, 29.457], [3.175, 2.116, 26.212], [1.058, 2.116, 20.763], [3.175, 0.0, 20.763]], "layer": [0, 0, 0, 0, 0, 0, 0, 0, 1, 1, 1, 1, 1, 1, 1, 1]}, "run_times": ["r²SCAN+rVV10 relaxation of the lattice in the DFT code, 2 runs (16 atoms): 280 to 450 s each on 16 vCPUs (Intel Xeon).", "r²SCAN+rVV10 relaxation, 3 runs (8 to 16 atoms): 33 to 54 s each on 16 vCPUs (AMD EPYC, Intel Xeon).", "r²SCAN+rVV10 single points, 9 runs (16 atoms): 166 to 560 s each on 16 vCPUs (AMD EPYC, Intel Xeon).", "r²SCAN+rVV10 band edges, 2 runs (8 to 16 atoms): 22 to 35 s each on 16 vCPUs (Intel Xeon)."]}